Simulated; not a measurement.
{"title": "Further dissociation, on bare Al(111): first SiMe₃(NMe₂) dissociates at its bond to NMe₂; and in this step the fragment gives Me to the face", "sort": "further dissociation", "process": "Steps of this sort occur in an inhibitor's adsorption for area-selective deposition. These molecules and this surface are one of many combinations that were calculated for comparison, and need not be a working process.", "equation": "SiMe₃* → SiMe₂* + Me*", "notation": "A star marks what is bound to the surface. Me is methyl and NMe₂ is dimethylamido.", "surface": "bare Al(111), carrying the product of SiMe₃(NMe₂) → SiMe₃* + NMe₂*. As first prepared, its Si atom was bonded to one Al of the face's own", "molecules": ["SiMe₃(NMe₂), (dimethylamino)trimethylsilane (DMATMS)"], "series": [{"series": "on several surfaces: first SiMe₃(NMe₂) dissociates at its bond to NMe₂; and in this step the fragment gives Me to the face", "what_changes": "the surface", "here": "bare Al(111)"}], "method": {"slab": "The slab was cut from the bulk crystal, with 4 atomic layers. The lowest 2 are held at the bulk's places. The cell has r²SCAN+rVV10's own lattice constants. For this record DFT relaxed all but the 32 held atoms of the slab's 86 (Al₆₄SiC₅H₁₅N), in a periodic cell of 11.28 by 11.28 Å at 120° (1.10 nm²) that is 25 Å high.", "dft": "Plane-wave PAW DFT in our DFT code, with a cutoff of 510 eV (around which the plane waves fade out), a 3×3 mesh of k-points centred on Γ, Gaussian smearing of 0.2 eV and a dipole correction. Structures were converged on r²SCAN+rVV10's own forces, to 0.03 eV/Å unless a doubt says otherwise, by our optimiser, in which a learned potential only chooses the next point. Each energy is then a single point with a search for lower electronic states, magnetic ones included. The values in rev-vdW-DF2 and RPBE are such single points on r²SCAN+rVV10's structures, and not those methods' own minima or saddles. RPBE has no dispersion term, so can put a state that dispersion binds, as it does a large adsorbed molecule, far too high.", "search": "Paths were searched with the potential PET-MAD (PET-MAD-S 1.6, learned from r²SCAN without spin), with D3(BJ) added. From 7 choices of reacting atoms it relaxed 224 poses with the bonds half made, tried to climb from 34 of them to saddles, and drove the bonds from 20 other starts, and found 26 paths, repeats included. The choices were of these sorts: towards an Al atom bonded to several Al, one N and one Si; towards an Al atom bonded to several Al. A second learned potential made 158 further searches for saddles. The path that is given began as the second potential's proposal. 7 of the lowest paths were then tried in DFT. The record gives one that runs downhill from the gas if there is one, and otherwise the lowest, preferring those without side reactions. Each saddle has a negative curvature in DFT, and was followed down on both sides. A lower path, or another reaction altogether, may exist.", "zero_point_terms": "They are harmonic, from the vibrations of 17 atoms at and around the reacting bonds, with all the others held. Each is for r²SCAN+rVV10's own states, and needn't suit a method whose value is between others.", "warnings": "The optimiser's points go through the program's interface for dynamics, which can warn of a trajectory's energy whenever the search jumps to an unrelated structure. A real change of electronic state at a given structure shows against its single point, and is then listed as a doubt."}, "known_errors": ["This sort of step hasn't been checked against measurements. Where 17 of our saddles' energies from the gas were set against experiments, mostly for small molecules on silicon and metals, r²SCAN+rVV10 was off by 0.38 eV on average (70% of their mean size), and too low in 16. On the same structures the error was 0.30 eV (55%) in rev-vdW-DF2, 0.28 eV (51%) in RPBE.", "In 97 random steps of this kind, searched with one potential, a second search with twice the tries found a path more than 0.1 eV lower, or one with no barrier, in 16, where barriers averaged 0.9 eV. Three slower ones hadn't ended, and neither search can find a mechanism that wasn't among its routes.", "On our structures, mostly of non-metals, VASP's single points repeated 133 of r²SCAN+rVV10's barriers to 0.008 eV on average (1% of their mean size), and 159 reaction energies to 0.012 eV (1%). A finer k-mesh moved such values by under 0.01 eV on average (under 1%), and by 0.17 eV at most.", "Energies are electronic ones, extrapolated to no smearing, with no zero-point, thermal or entropy terms and no spin–orbit coupling. They hold for this slab and coverage, and the slab's size wasn't varied for this case."], "doubts": ["Some of these results are doubtful; see the notes after them."], "reacting_bonds": {"site_and_mechanism": "towards an Al atom bonded to several Al, one N and one Si", "bonds_to_break": ["Si65–C70"], "pairs_that_the_search_drew_together": ["C70–Al51"]}, "outcome": "One saddle was found on the path.", "values": [{"quantity": "barrier", "definition": "The energy of the saddle less that of the surface before the step.", "eV": {"r²SCAN+rVV10": 1.3, "rev-vdW-DF2": 1.17, "RPBE": 1.33}, "agreement": "The slab's 2 methods with dispersion span 0.13 eV, or 10% of r²SCAN+rVV10's value.", "zero_point_term_to_add_eV": {"r²SCAN+rVV10": -0.04}}, {"quantity": "reverse barrier", "definition": "The energy of the saddle less that of the path's end.", "eV": {"r²SCAN+rVV10": 1.01, "rev-vdW-DF2": 1.01, "RPBE": 1.03}, "agreement": "The slab's 2 methods with dispersion span 0.00 eV, or 0% of r²SCAN+rVV10's value.", "zero_point_term_to_add_eV": {"r²SCAN+rVV10": -0.01}}, {"quantity": "reaction energy", "definition": "The energy of the path's end less that of the surface before the step. It's negative where the step releases energy. The product is the minimum in which this path ends, and may not be the lowest.", "eV": {"r²SCAN+rVV10": 0.29, "rev-vdW-DF2": 0.16, "RPBE": 0.29}, "agreement": "The slab's 2 methods with dispersion agree on the sign, and span 0.13 eV, or 45% of r²SCAN+rVV10's value. RPBE, without dispersion, has the same sign as r²SCAN+rVV10.", "zero_point_term_to_add_eV": {"r²SCAN+rVV10": -0.03}}], "rate_constants": {"about": "log₁₀ of rates in s⁻¹ over one saddle at one site, by harmonic transition-state theory. Each takes its method's energies, and r²SCAN+rVV10's quantum vibrations of the atoms that the zero-point terms cover, with those under 50 cm⁻¹ raised to that. The spread is that of the methods with dispersion. It isn't the whole error, since tunnelling, other paths, anharmonic motion and the other atoms' entropy are left out. None is given where a barrier is too low for the theory, or from a molecule that the method binds by under 3kT. They haven't been checked against measurements, and aren't rates of growth or etching.", "tables": [{"of": "From the surface before the step over the saddle.", "rates": [{"celsius": 100, "log10_per_second": {"r²SCAN+rVV10": -4.6, "rev-vdW-DF2": -2.8, "RPBE": -5.0}, "spread_in_decades": 1.8}, {"celsius": 200, "log10_per_second": {"r²SCAN+rVV10": -0.9, "rev-vdW-DF2": 0.5, "RPBE": -1.2}, "spread_in_decades": 1.4}, {"celsius": 300, "log10_per_second": {"r²SCAN+rVV10": 1.4, "rev-vdW-DF2": 2.6, "RPBE": 1.2}, "spread_in_decades": 1.2}, {"celsius": 400, "log10_per_second": {"r²SCAN+rVV10": 3.1, "rev-vdW-DF2": 4.1, "RPBE": 2.9}, "spread_in_decades": 1.0}]}, {"of": "Backwards from the path's end over the saddle.", "rates": [{"celsius": 100, "log10_per_second": {"r²SCAN+rVV10": -1.1, "rev-vdW-DF2": -1.1, "RPBE": -1.4}, "spread_in_decades": 0.0}, {"celsius": 200, "log10_per_second": {"r²SCAN+rVV10": 1.8, "rev-vdW-DF2": 1.8, "RPBE": 1.6}, "spread_in_decades": 0.0}, {"celsius": 300, "log10_per_second": {"r²SCAN+rVV10": 3.7, "rev-vdW-DF2": 3.7, "RPBE": 3.5}, "spread_in_decades": 0.0}, {"celsius": 400, "log10_per_second": {"r²SCAN+rVV10": 5.0, "rev-vdW-DF2": 5.0, "RPBE": 4.9}, "spread_in_decades": 0.0}]}]}, "notes": ["A separate search over sites and conformers found no product of this equation alone that lies more than 0.05 eV below this path's."], "states": {"about": "All of these are r²SCAN+rVV10's, unless a key names another method. An atom's number is its place in the cell, and a bonded neighbour is any atom within about 1.3 times the sum of the covalent radii, which at a saddle can be a mere contact. Energies count from the surface before the step, with any arriving gas far away. An imaginary wavenumber is from DFT's curvature along a direction that the optimiser's model gave, so its size is a lower limit. Bader's charges are left out where their basins were doubtful, and on a slab with covalent bonds between like atoms, where their signs can mislead. Löwdin's are on another scale, and are too positive by the electrons that their orbitals miss, as their mean shows. The dipole is the whole cell's, and is positive where its positive end is on top.", "in_order": [{"state": "the surface before the step", "is": "a minimum", "energy_eV": 0.0, "lengths_Å": {"Si65–C70": 1.89, "C70–Al51": 3.96}, "bonded_neighbours_Å": {"Al51": "N79 2.10, 9 Al at 2.72 to 3.12", "Si65": "C74 1.89, C66 1.89, C70 1.89, Al52 2.54", "C70": "H73 1.09, H72 1.09, H71 1.10, Si65 1.89"}, "loewdin_charges_e": {"Al51": 0.27, "Si65": 0.88, "C70": -0.74, "mean of all atoms": 0.05}, "work_function_eV": 3.57, "dipole_e_Å": 0.33}, {"state": "the path's start", "is": "a minimum", "energy_eV": 0.0, "lengths_Å": {"Si65–C70": 1.89, "C70–Al51": 3.92}}, {"state": "the saddle", "is": "a saddle", "energy_eV": 1.3, "lengths_Å": {"Si65–C70": 2.52, "C70–Al51": 2.11}, "imaginary_wavenumber_per_cm": 251, "bonded_neighbours_Å": {"Al51": "N79 2.03, C70 2.11, Si65 2.65, Al62 2.72, Al50 2.84, Al63 3.00", "Si65": "C74 1.89, C66 1.89, Al52 2.48, Al51 2.65", "C70": "H72 1.09, H71 1.09, H73 1.10, Al51 2.11"}, "loewdin_charges_e": {"Al51": 0.47, "Si65": 0.76, "C70": -0.76, "mean of all atoms": 0.05}, "work_function_eV": 3.28, "dipole_e_Å": 0.51, "other_bonds_since_the_reactants": "Al34–Al51, Al35–Al51, Al39–Al51, Al51–Al52 and Al51–Al56 parted"}, {"state": "the path's end", "is": "a minimum", "energy_eV": 0.29, "lengths_Å": {"Si65–C70": 3.68, "C70–Al51": 1.98}, "bonded_neighbours_Å": {"Al51": "C70 1.98, N79 2.00, Si65 2.50, Al50 2.76, Al62 3.02", "Si65": "C66 1.92, C74 1.92, Al51 2.50, Al52 2.63, Al56 2.82", "C70": "H73 1.09, H72 1.09, H71 1.10, Al51 1.98"}, "loewdin_charges_e": {"Al51": 0.57, "Si65": 0.44, "C70": -0.82, "mean of all atoms": 0.04}, "work_function_eV": 3.69, "dipole_e_Å": 0.26, "other_bonds_since_the_reactants": "Al51–Si65 and Al56–Si65 formed, and Al34–Al51, Al35–Al51, Al39–Al51, Al51–Al52, Al51–Al56 and Al51–Al63 parted"}]}, "structures": {"about": "Positions in Å of the reacting groups and the atoms that hold them, with the vacuum along +z. The slab is periodic in its plane, so two bonded atoms may be printed a cell apart. The minima and saddles are r²SCAN+rVV10's.", "the path's start": "Al51 2.79 1.53 13.23; Al52 1.42 4.07 13.22; Al56 4.22 4.01 12.91; Si65 1.43 4.52 15.72; C66 -0.19 3.99 16.53; C70 2.90 3.64 16.53; H71 2.78 3.62 17.62; H72 3.82 4.18 16.30; H73 3.04 2.62 16.18; C74 1.63 6.33 16.24", "the saddle": "Al51 2.69 1.12 14.32; Al52 1.43 4.08 12.94; Al56 4.27 4.06 12.82; Si65 1.95 3.47 15.29; C66 0.48 3.21 16.44; C70 3.54 1.72 16.15; H71 2.98 1.84 17.08; H72 4.37 2.42 16.12; H73 3.98 0.71 16.20; C74 3.05 4.66 16.25", "the path's end": "Al51 3.37 0.67 14.99; Al52 1.46 4.05 12.92; Al56 4.25 4.08 12.87; Si65 2.72 3.09 15.02; C66 1.23 3.56 16.14; C70 4.59 0.29 16.51; H71 4.08 0.44 17.47; H72 5.44 0.98 16.48; H73 4.99 -0.72 16.50; C74 4.11 3.98 16.01"}, "notes_on_the_results": {"doubts": ["The search met a form of the surface 0.24 eV below the one that it began from, and energies count from the lower. A state that doesn't share that form may be too high by about as much."]}, "run_times": ["search for the lowest product with the learned potential PET-MAD and D3(BJ), 2 runs (86 atoms): 293 to 596 s each on 16 vCPUs (AMD EPYC, Intel Xeon).", "first guesses at the step's saddles with the learned potential PET-MAD and D3(BJ), 2 runs (86 atoms): 354 to 372 s each on 16 vCPUs (AMD EPYC).", "relaxations with a learned potential, and not DFT, 2 runs (86 atoms): 19 to 39 s each on one shared H100.", "checks of the proposed structures with the learned potential PET-MAD and D3(BJ), 3 runs (86 atoms): 21 to 131 s each on 8 vCPUs (AMD EPYC, Intel Xeon).", "r²SCAN+rVV10 relaxation in our DFT code, with the learned potential PET-MAD choosing the steps, 12 runs (64 to 86 atoms): 28 to 355 s each on 16 vCPUs (AMD EPYC, Intel Xeon).", "r²SCAN+rVV10 single point in our DFT code, with a search for lower electronic states, 15 runs (64 to 86 atoms): 92 to 408 s each on 16 vCPUs (AMD EPYC, Intel Xeon).", "r²SCAN+rVV10 relaxation of a molecule in our DFT code, with the learned potential PET-MAD choosing the steps (22 atoms): 36 s on 8 vCPUs (AMD EPYC).", "r²SCAN+rVV10 single point of a molecule in our DFT code, with a search for lower electronic states (22 atoms): 35 s on 8 vCPUs (AMD EPYC).", "search for the step's paths with the learned potential PET-MAD and D3(BJ) (86 atoms): 2,532 s on 16 vCPUs (Intel Xeon).", "searches for saddles and their ends with a learned potential, and not DFT, 3 runs (86 atoms): 19 to 138 s each on one shared H100.", "turning groups about their bonds, with no energies: 3 s on 4 vCPUs (Intel Xeon).", "r²SCAN+rVV10 search for saddles and their ends in our DFT code, with the learned potential PET-MAD choosing the steps (86 atoms): 3,122 s on 16 vCPUs (Intel Xeon).", "rev-vdW-DF2 single point in our DFT code, with a search for lower electronic states (86 atoms): 90 s on 16 vCPUs (AMD EPYC).", "RPBE single point in our DFT code, with a search for lower electronic states (86 atoms): 73 s on 16 vCPUs (AMD EPYC).", "rev-vdW-DF2 single points on 2 structures in our DFT code, with a search for lower electronic states (86 atoms): 542 s on 16 vCPUs (AMD EPYC).", "RPBE single points on 2 structures in our DFT code, with a search for lower electronic states (86 atoms): 159 s on 16 vCPUs (AMD EPYC).", "r²SCAN+rVV10 force constants by finite differences in our DFT code, 3 runs (86 atoms): 1,351 to 4,415 s each on 16 vCPUs (AMD EPYC, Intel Xeon)."]}